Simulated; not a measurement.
{"formula": "AgFeSe2", "space_group": "I-42d", "property": "relaxed structure and ground state", "method": {"name": "AM05", "program": "VASP 6.6.1", "in_general": "The crystal is relaxed with density functional theory in VASP, a plane-wave PAW code, using AM05, a GGA functional, with spin. DFT starts from a learned potential's guess (PET-MAD or PET-OMat) where that lies near the starting structure, and from the starting structure too where the guess goes far. A few collinear magnetic orders are tried wherever a moment survives, and the relaxation keeps the starting symmetry unless such an order lowers it. All this is at 0 K, for perfectly ordered crystals, without zero-point energy, spin–orbit coupling, a Hubbard U or long-range dispersion forces. VASP gives the energies, forces and stresses, and our own optimiser moves the atoms and the cell, with the stress corrected for the finite cutoff.", "caveats": ["The ground state's runs didn't search the filling of the open d or f shell, so a state of lower energy, perhaps with a gap, may have been missed."]}, "values": {"volume_Å3_per_atom": 22.81, "density_g_per_cm3": 5.85, "formation_energy_eV_per_atom": -0.094, "band_gap_eV": 0.0, "magnetic_order": "antiferromagnetic", "net_spin_moment_μB_per_formula_unit": 0.0, "largest_atomic_spin_moment_μB": 2.94}, "structure": {"cell": {"a": 5.794, "c": 10.872}, "sites": [["Ag", "4a", 0, 0, 0], ["Fe", "4b", 0, 0, 0.5], ["Se", "8d", 0.2907, 0.25, 0.125]], "relaxed_in": "AM05", "starting_structure": "a calculated one from the Alexandria database", "before_relaxation": {"space_group": "I-42d", "cell": {"a": 5.92, "c": 11.084}, "sites": [["Ag", "4a", 0, 0, 0], ["Fe", "4b", 0, 0, 0.5], ["Se", "8d", 0.2869, 0.25, 0.125]]}}, "notes_on_the_results": {"notes": ["Relaxed AgFeSe₂: space group I-42d, 8 atoms in the primitive cell, 22.81 Å³ per atom, 5.85 g/cm³", "Neighbours: Ag has 4 Se at 2.60 Å [AgSe₄ tetrahedron, angles 106 to 117°]. Fe has 4 Se at 2.33 Å [FeSe₄ tetrahedron]. Se has 2 Fe at 2.33 Å (117° apart) and 2 Ag at 2.60 Å. The shortest Ag–Ag distance is 3.97 Å, Ag–Fe 3.97 Å and Fe–Fe 3.97 Å.", "Formation energy: −0.094 eV per atom, from fcc Ag (space group Fm-3m), hcp Fe (space group P6_3/mmc, antiferromagnetic in AM05, unlike the real metal; AM05 puts this form 46 meV per atom lower than bcc Fe) and trigonal Se (space group P3_121).", "Magnetism: antiferromagnetic, with no net moment. Spins are opposed in all of the Fe–Fe pairs at 3.97 Å. The spins form alternating (001) layers, 2.7 Å apart. The moments within atomic spheres, whose radii are about 0.4 of each atom's shortest bond and so grow with it, are Fe ±2.94 μB.", "This is the lowest state found from 23 collinear starts. On one structure close to the final one, rougher runs with fewer k-points give the states these energies in meV per Fe, by the share of Fe–Fe pairs that are opposed: this order (all at 3.97 Å and none at 5.79 Å), −406; 3/4 at 3.97 Å and half at 5.79 Å, −327; half at 3.97 Å and all at 5.79 Å, −213; half at 3.97 Å and none at 5.79 Å, −198; parallel, 0. With each relaxed and with the full k-points, this state lies 401 meV per Fe below parallel spins. The list leaves out further states, from −89 up.", "Band gap (AM05): none, as the valence and conduction bands overlap, by at least 0.06 eV. The density of states at the Fermi level, averaged over about 0.1 eV, is 0.12 per eV per atom."]}, "run_times": {"this_calculation": ["The learned potential PET-OMat, first guess at the structure, which DFT may not use (8 atoms): 9 s on 4 vCPUs (AMD EPYC).", "VASP, AM05 single point, 20 runs (8 atoms): from 37 s (32 k-points, spin-polarised, light settings) to 2.6 min (245 k-points, spin-polarised) on 16 vCPUs, summing to 26 min.", "VASP, AM05 single point, 11 runs (16 atoms, 64 k-points, spin-polarised, light settings): 1.9 to 6.1 min each on 32 vCPUs, summing to 37 min.", "The learned potential PET-OMat, finite-difference Hessian to precondition DFT's relaxation, 3 runs (8 atoms): 9 to 11 s each on 4 vCPUs (AMD EPYC), summing to 29 s.", "VASP, AM05 relaxation, 3 runs (8 atoms, 5×5×5 k-mesh, spin-polarised): from 3.5 min (4 steps) to 8.3 min (5 steps) on 16 vCPUs, summing to 19 min.", "VASP, AM05 single point with band energies (8 atoms, 5×5×5 k-mesh, bands at 433 k-points, spin-polarised): 18 min on 16 vCPUs (Intel Xeon).", "Together these used 37 vCPU-hours."]}}